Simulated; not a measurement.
{"formula": "Sc5Co4Ru", "space_group": "P4/mmm", "property": "plasma frequency and Fermi velocity", "method": {"name": "r²SCAN", "program": "The DFT code and BoltzTraP2 26.3.1", "known_error": "In our tests on 28 metals, its plasma frequencies missed the measured ones by 13% in the median and were mostly too high, most of all in the magnets Fe and FeSn, at 1.7 and 2.6 times the measured."}, "notes": ["BoltzTraP2 interpolated the bands from 840 irreducible k-points. The sums over the Fermi surface are at 300 K, without spin–orbit coupling. The plasma frequency is Drude's, unscreened. All electrons are taken to have one mean free path λ, which isn't calculated. Correlations that make electrons heavier are left out.", "These are the figures of the magnetic order that is given, and can change much with that order.", "The remaining notes are on the crystal's structure and ground state.", "r²SCAN puts the magnetic metals Cr, Fe and Co too low in energy beside many of their compounds, so one that has been made can seem unstable, most of all where that element is among its competing phases.", "r²SCAN can give a metal moments that are too large, or that the real one lacks, and can choose the wrong order."], "structure": {"cell": {"a": 3.176, "c": 15.552}, "sites": [["Sc", "1a", 0, 0, 0], ["Sc", "2g", 0, 0, 0.199], ["Sc", "2g", 0, 0, 0.3988], ["Co", "2h", 0.5, 0.5, 0.0985], ["Co", "2h", 0.5, 0.5, 0.2955], ["Ru", "1d", 0.5, 0.5, 0.5]], "relaxed_in": "r²SCAN", "starting_structure": "a calculated one from the Alexandria database"}, "values": {"plasma_frequency_eV": 2.9, "rms_fermi_velocity_1e5_m_per_s": 4.12, "resistivity_times_mean_free_path_1e-16_ohm_m2": 26.3, "lowest_plasma_frequency_eV": 2.23, "highest_plasma_frequency_eV": 3.19, "resistivity_times_mean_free_path_along_best_axis_1e-16_ohm_m2": 22.6, "resistivity_times_mean_free_path_along_worst_axis_1e-16_ohm_m2": 38.6}, "ground_state": {"method": "r²SCAN", "program": "dft", "energy_above_hull_meV_per_atom": 3, "magnetic_order": "antiferromagnetic"}, "notes_on_the_results": {"notes": ["The plasma frequency is 3.19 eV in the ab plane and 2.23 along c, with a root mean square of 2.90. On their own k-mesh, these sums have 0.30 states per eV and atom at the Fermi level.", "The resistivity times λ is 22.6 × 10⁻¹⁶ Ω m² in the ab plane and 38.6 along c, with a harmonic mean of 26.3."]}, "run_times": {"this_property": ["r²SCAN single point with band energies, 8 runs (10 atoms, 576 k-points, spin-polarised): from 26 s (bands at 63 k-points) to 56 s (bands at 320 k-points) on 16 vCPUs (AMD EPYC), summing to 5.8 min.", "BoltzTraP2, band interpolation and Boltzmann transport, 4 runs (10 atoms, 12 bands): from 4 s (63 irreducible k-points) to 13 s (840 irreducible k-points) on 4 vCPUs (AMD EPYC), summing to 29 s.", "Together these used 95 vCPU-minutes."]}}